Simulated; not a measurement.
{"formula": "Bi2Ge2S5", "space_group": "P-3m1", "property": "large polarons", "method": {"name": "r²SCAN+rVV10, by Fröhlich's model and Feynman's solution of it, from the band masses, the Born charges and the vibrations at Γ, with the response to a field in r²SCAN", "program": "dft", "known_error": "In our tests on six simple semiconductors and halides, the electrons' coupling lay within 20% of the value that follows from measurements in five (listed by Devreese, arXiv:cond-mat/0004497) and was half of it in CuCl (whose measured phonon we took from memory), and holes, edges of d or f bands and compounds of Pb, Bi or Po weren't tested."}, "notes": ["The values leave out spin–orbit coupling.", "The remaining notes are on the crystal's structure and ground state.", "The ground state's two gaps alone don't show whether spin–orbit coupling has inverted the bands.", "Without spin–orbit coupling, the gap in r²SCAN+rVV10 of a compound of Pb, Bi or Po can be far wider than the real one, as it is in PbTe and Bi₂Te₃.", "With spin–orbit coupling a gap in r²SCAN+rVV10 is usually too narrow, unless the bands are inverted, so it needn't be nearer the real one than the gap without."], "caution": "Some of these results are doubtful; see the notes after them.", "values": {"electron_frohlich_coupling": null, "electron_polaron_binding_meV": null, "electron_polaron_mass_m_e": null, "hole_frohlich_coupling": null, "hole_polaron_binding_meV": null, "hole_polaron_mass_m_e": null, "mean_longitudinal_polar_phonon_meV": null}, "structure": {"cell": {"a": 3.925, "c": 15.657}, "sites": [["Bi", "2c", 0, 0, 0.3154], ["Ge", "2d", "1/3", "2/3", 0.0971], ["S", "1a", 0, 0, 0], ["S", "2d", "1/3", "2/3", 0.4099], ["S", "2d", "1/3", "2/3", 0.8074]], "relaxed_in": "r²SCAN+rVV10", "starting_structure": "a calculated one, made by putting other elements into a structure from the Materials Project or the Crystallography Open Database and relaxing it with the learned potential PET-OMat"}, "ground_state": {"method": "r²SCAN+rVV10", "program": "dft", "energy_above_hull_meV_per_atom": 85, "magnetic_order": "none"}, "notes_on_the_results": {"notes": ["A vibration at Γ is imaginary, at 97i cm⁻¹, so the crystal would distort. That vibration's kinetic energy is 52% S and 48% Ge. The model can't be solved with that vibration. ε∞, which doesn't depend on the vibrations, is 16.60."]}, "run_times": {"this_property": ["r²SCAN+rVV10 finite-difference Γ-point phonons with their ground state (9 atoms, 225 k-points): 2.7 min on 4 vCPUs (Intel Xeon 6975P-C).", "r²SCAN DFPT permittivity and Born charges with their ground state (9 atoms, 225 k-points, 1,152-point k-mesh for the density and further k-points of its own for the field's response): 44 s on 16 vCPUs (AMD EPYC).", "r²SCAN+rVV10 single point with band energies, 4 runs (9 atoms, 144 k-points): from 4 s (bands at 4 k-points) to 8 s (bands at 56 k-points) on 4 vCPUs (AMD EPYC), summing to 24 s.", "r²SCAN+rVV10 single point with band energies (9 atoms, 144 k-points, bands at 197 k-points): 9 s on 16 vCPUs (Intel Xeon).", "Together these used 26 vCPU-minutes."]}}